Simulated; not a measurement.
{"material": "amorphous Zr₅₁Hf₄₉ oxynitride with 34% N", "family": "amorphous high-κ oxides", "design": {"base": "Hf", "second": "Zr", "second_percent": 51, "third": null, "third_percent": 0, "fourth": null, "fourth_percent": 0, "nitrogen": 34}, "nominal_atomic_percent": {"Hf": 18.09, "N": 21.45, "O": 41.64, "Zr": 18.82}, "method": "One cell of this glass, which learned potentials quenched from the melt and DFT then relaxed. One cell's values scatter about the glass's. Springs kept the hot anions from pairing. So fast a quench leaves more disorder than a real glass has, and the composition may really crystallise or unmix. VASP then calculated the cells in r²SCAN+rVV10 at one k-point, without spin. A cell counts as relaxed if no force is over 0.15 eV/Å. A learned potential proposes how the ions follow a strain or a field, and directions in which it slides are pinned. That can leave one cell's modulus a fifth too high. The moduli are Voigt's averages, an upper bound. Neighbours are counted within 1.32 times the cation's usual distance to its three nearest anions, and their means are over the cations. The mean bond length averages each kind of bond's median. The formation energy is from the elements' crystals and molecules, whose runs had their own cutoff and k-meshes, with no correction. The electrons' responses are plain r²SCAN's. The spectrum is of independent electrons on a finer mesh, with the empty bands raised by HSE06's shift. Tauc's line is fitted where α is 30,000 to 200,000 per cm, and no gap is given where it ends well below the cells' lowest transitions. The index is at 633 nm, from ε∞ in a finite field, with that spectrum's dispersion.", "check_against_measurements": {"summary": "Against measurements on dense films and bulk glasses of oxides and oxynitrides, this method's mean error, and its root-mean-square error in a change, were: density 1% low and 5% (45 cases); Young's modulus 18% low and 21% (29 cases); index 1% high and 3% (34 cases); dielectric constant κ 3% low and 37% (76 cases); Tauc gap 13% low and 23% (31 cases, and 1 with no value). Over amorphous materials of all sorts, they were 1% high and 2% for 50 bond lengths, and 1% high and 13% for 53 coordination numbers. No formation energy or thermal conductivity was compared.", "properties": {"density": {"bar": "met", "least_change_taken_as_resolved": "12%"}, "Young's modulus": {"bar": "missed, with an error in a change of 21% (23% among films), against a bar of 11% and 64% for predicting no change", "least_change_taken_as_resolved": "26%"}, "refractive index": {"bar": "missed, with an error in a change of 4.1% among films, against a bar of 3.5% and 19% for predicting no change", "least_change_taken_as_resolved": "7%"}, "dielectric constant κ": {"bar": "missed, with an error in a change of 37% (45% among films), against a bar of 15% and 90% for predicting no change", "least_change_taken_as_resolved": "57%"}, "Tauc gap": {"bar": "missed, with an error in a change of 23%, against a bar of 9% and 39% for predicting no change", "least_change_taken_as_resolved": "26%"}, "mean bond length": {"bar": "missed, with an error in a change of 2.7% among films, against a bar of 2% and 22% for predicting no change", "least_change_taken_as_resolved": "4%"}, "mean coordination number": {"bar": "missed, with an error in a change of 13% (15% among films), against a bar of 10% and 69% for predicting no change", "least_change_taken_as_resolved": "17%"}}}, "known_limit": "In the comparison with measurements, five of nine films with much La or Zr had a calculated κ of 1.6 to 1.8 times the measured one, though two of LaLuO₃ had a third too little. So a rise in κ that comes from adding either may not be real.", "atoms_in_the_cell": {"Hf": 18, "N": 22, "O": 41, "Zr": 19}, "density_g_per_cm3": 7.751, "youngs_modulus_gpa": 148.058, "mean_coordination": 6.0, "mean_bond_length_angstrom": 2.136, "formation_energy_ev_per_atom": -2.947, "static_dielectric_constant": 27.471, "refractive_index": 2.448, "tauc_gap_ev": 3.365, "bulk_modulus_gpa": 146.231, "shear_modulus_gpa": 55.609, "electronic_dielectric_constant": 5.649, "hse06_gap_between_levels_at_gamma_ev": 3.593, "failures": [], "structure_from_the_learned_potential": {"cubic_cell_side_angstrom": 10.84, "positions_angstrom": {"Hf": [[10.606, 4.757, 5.869], [3.657, 10.68, 3.55], [6.277, 9.031, 4.832], [9.366, 1.413, 0.586], [0.971, 7.852, 3.776], [5.289, 6.604, 6.422], [3.174, 1.948, 7.968], [10.127, 3.799, 9.398], [5.729, 1.622, 5.941], [1.204, 0.094, 5.563], [2.046, 7.722, 9.696], [7.71, 2.494, 3.075], [4.494, 6.678, 3.353], [3.111, 3.387, 4.459], [3.803, 10.716, 0.215], [9.782, 4.973, 2.538], [6.951, 10.319, 1.23], [2.107, 5.374, 1.491]], "N": [[8.07, 9.832, 5.634], [0.346, 0.975, 1.694], [5.906, 8.624, 6.909], [3.197, 6.266, 10.656], [1.191, 6.533, 8.177], [9.706, 3.837, 4.34], [10.837, 1.925, 9.957], [5.605, 7.088, 1.665], [3.312, 1.305, 1.575], [10.141, 0.971, 4.864], [7.331, 2.708, 5.155], [7.147, 1.159, 7.5], [9.242, 3.135, 1.729], [0.161, 9.124, 5.318], [9.869, 3.546, 7.353], [10.286, 8.723, 2.634], [9.114, 8.237, 8.333], [8.23, 3.081, 9.963], [6.348, 6.864, 4.537], [7.138, 4.539, 2.795], [8.298, 0.583, 2.369], [2.099, 1.501, 4.277]], "O": [[7.389, 9.13, 3.105], [2.512, 1.017, 9.781], [0.983, 6.536, 5.478], [2.648, 7.046, 2.715], [4.431, 8.66, 3.959], [9.354, 5.745, 9.514], [10.317, 9.978, 10.496], [5.0, 10.22, 1.897], [8.879, 6.344, 3.763], [3.783, 4.667, 2.723], [6.808, 6.96, 9.387], [1.451, 1.085, 7.304], [1.475, 3.605, 2.613], [3.388, 7.536, 6.616], [4.488, 0.483, 7.526], [0.453, 7.59, 0.108], [1.389, 9.241, 8.216], [3.037, 10.136, 5.621], [5.452, 0.085, 4.731], [0.661, 4.334, 0.189], [4.384, 5.688, 8.039], [5.655, 4.884, 10.73], [7.975, 0.346, 10.418], [4.04, 8.597, 9.35], [9.38, 6.321, 6.378], [4.81, 2.387, 3.722], [3.149, 3.669, 0.471], [0.506, 6.109, 2.575], [4.839, 2.655, 9.185], [2.358, 9.333, 0.297], [4.02, 5.446, 5.195], [1.667, 4.065, 5.741], [2.462, 3.837, 8.355], [7.812, 8.578, 0.654], [1.967, 9.626, 3.108], [6.468, 2.395, 1.204], [8.673, 6.072, 1.053], [5.631, 0.051, 10.306], [9.662, 0.243, 7.662], [6.835, 5.321, 6.784], [4.068, 2.766, 6.238]], "Zr": [[9.286, 10.041, 3.966], [4.592, 2.912, 1.783], [9.389, 7.788, 10.43], [0.359, 0.153, 8.9], [1.554, 2.326, 0.511], [6.685, 1.674, 9.428], [2.498, 5.648, 6.926], [3.975, 9.329, 7.344], [5.175, 7.112, 10.55], [7.513, 7.214, 2.419], [8.157, 6.31, 8.048], [8.952, 1.929, 6.365], [7.595, 5.055, 4.786], [7.853, 9.863, 7.543], [7.465, 4.343, 0.608], [3.938, 4.503, 9.601], [0.657, 9.735, 1.376], [0.241, 2.144, 3.414], [0.045, 7.874, 7.001]]}}, "structure_relaxed_by_dft": {"cubic_cell_side_angstrom": 10.818, "positions_angstrom": {"Hf": [[10.663, 4.769, 5.946], [3.695, 10.617, 3.505], [6.259, 9.019, 4.791], [9.218, 1.464, 0.655], [0.936, 7.799, 3.729], [5.403, 6.709, 6.646], [3.164, 1.972, 7.977], [10.079, 3.717, 9.358], [5.785, 1.57, 5.952], [1.234, 0.062, 5.516], [2.077, 7.726, 9.659], [7.337, 2.505, 3.037], [4.416, 6.639, 3.41], [3.325, 3.483, 4.611], [3.775, 10.614, 0.122], [9.746, 4.891, 2.655], [6.909, 10.175, 1.17], [1.917, 5.509, 1.313]], "N": [[8.122, 9.664, 5.607], [0.234, 1.07, 1.739], [5.845, 8.842, 6.843], [3.329, 6.326, 10.549], [1.158, 6.519, 8.146], [9.813, 3.814, 4.454], [10.758, 1.848, 9.967], [5.575, 6.921, 1.715], [3.205, 1.227, 1.556], [10.16, 0.933, 4.801], [7.359, 2.69, 5.153], [7.219, 1.093, 7.458], [8.988, 3.18, 1.721], [0.154, 9.103, 5.264], [9.913, 3.48, 7.344], [10.257, 8.745, 2.493], [9.134, 8.148, 8.473], [8.197, 2.941, 9.962], [6.315, 6.885, 4.625], [7.188, 4.645, 2.864], [8.083, 0.629, 2.343], [2.19, 1.622, 4.273]], "O": [[7.38, 9.081, 3.04], [2.485, 0.97, 9.731], [1.015, 6.566, 5.469], [2.614, 7.085, 2.643], [4.396, 8.642, 3.921], [8.964, 5.517, 9.724], [10.483, 9.703, 10.47], [4.939, 10.13, 1.822], [8.916, 6.363, 3.876], [3.572, 4.594, 2.798], [6.386, 7.106, 8.706], [1.487, 1.048, 7.269], [1.064, 3.711, 2.27], [3.479, 7.532, 6.785], [4.552, 0.561, 7.546], [0.655, 7.123, 0.158], [1.469, 9.217, 8.151], [3.1, 10.167, 5.591], [5.49, 0.137, 4.608], [0.663, 4.353, 10.724], [4.37, 5.481, 7.905], [5.859, 5.117, 10.414], [7.997, 0.236, 10.391], [4.037, 8.778, 9.431], [9.379, 6.287, 6.472], [5.018, 2.496, 3.683], [3.082, 3.762, 0.459], [0.453, 6.12, 2.613], [4.819, 2.603, 9.271], [2.302, 9.265, 0.341], [4.05, 5.473, 5.228], [1.744, 4.077, 5.73], [2.48, 3.823, 8.375], [7.657, 8.369, 0.515], [1.918, 9.666, 3.217], [6.266, 2.608, 1.108], [8.773, 6.102, 1.192], [5.647, 0.013, 10.304], [9.713, 0.158, 7.596], [6.88, 5.268, 6.802], [4.213, 2.8, 6.308]], "Zr": [[9.251, 10.024, 3.932], [4.393, 2.864, 1.774], [9.554, 7.769, 10.611], [0.385, 0.122, 8.88], [1.461, 2.384, 0.491], [6.676, 1.6, 9.397], [2.543, 5.65, 6.942], [3.934, 9.424, 7.359], [5.247, 7.171, 10.527], [7.477, 7.101, 2.481], [8.129, 6.284, 8.119], [9.005, 1.914, 6.317], [7.614, 5.076, 4.857], [7.838, 9.775, 7.528], [7.555, 4.379, 0.525], [4.04, 4.498, 9.585], [0.739, 9.909, 1.48], [0.344, 2.224, 3.502], [0.019, 7.861, 6.981]]}}, "run_times": ["melt and quench on the learned potential PET-MAD-S 1.6 (with VASP's single points, to correct its pressure), 6 runs (100 to 103 atoms): 7,999 to 10,349 s each on 4 vCPUs (AMD EPYC).", "r²SCAN+rVV10 relaxation in VASP, 6 runs (100 to 103 atoms): 261 to 1,114 s each on 16 vCPUs (AMD EPYC, Intel Xeon).", "r²SCAN response to a field in VASP, 4 runs (100 to 103 atoms): 880 to 1,210 s each on 16 vCPUs (AMD EPYC, Intel Xeon).", "r²SCAN+rVV10 force constants in VASP, 4 runs (100 to 103 atoms): 297 to 1,273 s each on 16 vCPUs (AMD EPYC, Intel Xeon).", "r²SCAN+rVV10 elastic constants in VASP, 6 runs (100 to 103 atoms): 571 to 1,636 s each on 16 vCPUs (AMD EPYC, Intel Xeon).", "HSE06 levels in VASP, 4 runs (100 to 103 atoms): 166 to 353 s each on 16 vCPUs (AMD EPYC, Intel Xeon).", "r²SCAN optical spectrum in VASP, 4 runs (100 to 103 atoms): 492 to 843 s each on 16 vCPUs (AMD EPYC, Intel Xeon)."]}